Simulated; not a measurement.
{"formula": "YSc3O6", "space_group": "Ia-3", "property": "dielectric response", "method": {"name": "r²SCAN perturbation theory, at 0 K", "program": "dft", "known_error": "In our tests against measurements, in r²SCAN, electronic permittivities under 5, in transition metals' compounds, were typically 10% off (4 crystals), and static ones under 20 were 4% off (85, mostly measured at room temperature)."}, "notes": ["The indices and the reflectance, at normal incidence, hold well below the gap and above the vibrations, and the polarisability is by Clausius and Mossotti's relation.", "Tensors have x along a and y in the plane of a and b, and a Born tensor is that of the atom at its site's listed position, with a row for each direction of the field.", "The listed frequencies are harmonic, at Γ and transverse, with each degenerate set given once. Stability away from Γ wasn't calculated.", "The remaining notes are on the crystal's structure and ground state.", "The gap in r²SCAN is typically 20 to 30% too narrow, by our tests."], "values": {"static_permittivity": 17.1, "electronic_permittivity": 4.15, "ionic_permittivity": 12.9, "refractive_index": 2.04, "principal_refractive_indices": [2.038, 2.038, 2.038], "birefringence": 0.0, "reflectance_below_the_gap": 0.117, "electronic_polarisability_Å3_per_formula_unit": 15.4, "static_permittivity_tensor": [[17.1, 0, 0], [0, 17.1, 0], [0, 0, 17.1]], "electronic_permittivity_tensor": [[4.15, 0, 0], [0, 4.15, 0], [0, 0, 4.15]], "born_charges_e": [{"site": "Y", "mean": 3.85, "tensor": [[3.85, -0.4, -0.42], [-0.42, 3.85, -0.4], [-0.4, -0.42, 3.85]]}, {"site": "Sc", "mean": 3.72, "tensor": [[3.49, 0, 0], [0, 3.9, 0.36], [0, 0.35, 3.78]]}, {"site": "O", "mean": -2.5, "tensor": [[-2.45, 0.1, 0.39], [0.06, -2.31, -0.27], [0.34, -0.15, -2.75]]}], "infrared_active_frequencies_cm-1": [123, 168, 191, 212, 253, 261, 300, 333, 338, 369, 399, 420, 453, 494, 518, 606], "permittivity_that_each_adds": [0.61, 0.01, 0.21, 0.32, 0.46, 3.06, 2.42, 1.8, 0.46, 0.07, 2.12, 1.12, 0.04, 0.0, 0.0, 0.22], "other_optical_frequencies_cm-1": [103, 152, 174, 188, 198, 240, 271, 277, 285, 297, 301, 309, 332, 335, 357, 366, 372, 383, 415, 425, 429, 443, 450, 464, 484, 500, 538, 586, 609, 613, 641, 652], "highest_polar_longitudinal_frequency_cm-1": 702}, "structure": {"cell": {"a": 10.032}, "sites": [["Y", "8a", 0, 0, 0], ["Sc", "24d", 0.2804, 0, 0.25], ["O", "48e", 0.1022, 0.1484, 0.6318]], "relaxed_in": "r²SCAN", "starting_structure": "an ordered model of a disordered alloy, made by putting other elements into a structure from the Materials Project or the Crystallography Open Database and relaxing it with the learned potential PET-OMat"}, "ground_state": {"method": "r²SCAN", "program": "dft", "energy_above_hull_meV_per_atom": 33, "magnetic_order": "none"}, "notes_on_the_results": {"notes": ["Of the 12.9 that the ions add to the mean permittivity, 3.06 comes from the vibration at 261 cm⁻¹ (kinetic energy 49% Sc and 42% O), 2.42 from that at 300 cm⁻¹ (55% O, 32% Sc and 13% Y) and 2.12 from that at 399 cm⁻¹ (62% O and 28% Sc). The lowest vibration that adds 0.1 or more is at 123 cm⁻¹ (74% Y, 14% Sc and 12% O), and adds 0.61. The polar vibrations' mean frequency, weighted by what each adds and taken over inverse squares, is 272 cm⁻¹.", "The lowest optical vibration's kinetic energy is 81% Y and 11% Sc, and the highest one's 89% O and 11% Sc.", "The structure's symmetry forbids piezoelectricity."]}, "run_times": {"this_property": ["r²SCAN DFPT Γ-point phonons, permittivity and Born charges with their ground state (40 atoms, 3×3×3 k-mesh, 3×3×3 k-mesh for the density and further k-points of its own for the field's response): 1.7 min on 16 vCPUs (AMD EPYC)."]}}